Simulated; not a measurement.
{"formula": "SrPt2InSn", "space_group": "P2_1/m", "property": "Bader charges", "method": {"name": "r²SCAN, with Bader's analysis of the density", "program": "our DFT code", "known_error": "In our tests on over 100 crystals, our DFT code's and VASP's mean charges of an element differed by 0.01 e in the median, and by about 0.3 e at most, in perchlorates, where our DFT code's match a calculation with all the electrons."}, "notes": ["Sites are numbered by element in the order of the structure's list, and are given only where an element's atoms differ by 0.05 e or more.", "A Bader charge is not an oxidation state: in a salt it's usually smaller, and in an alloy it also counts how the atoms share the space.", "Our own script averages the atoms' charges, and gives any maximum of the density on a bond between two like atoms of a non-metal or metalloid to those atoms.", "Electrons between the atoms, as in an electride, count as an atom's unless the density has a maximum there.", "The values leave out spin–orbit coupling."], "structure": {"cell": {"a": 4.824, "b": 4.637, "c": 10.444, "beta": 93.2}, "sites": [["Sr", "2e", 0.2347, 0.25, 0.244], ["Pt", "2e", 0.272, 0.25, 0.6343], ["Pt", "2e", 0.8222, 0.25, 0.0029], ["In", "2e", 0.7561, 0.25, 0.5035], ["Sn", "2e", 0.3083, 0.25, 0.8866]], "relaxed_in": "r²SCAN", "starting_structure": "a calculated one from the Open Quantum Materials Database"}, "values": {"mean_charges_e": {"Sr": 1.46, "Pt": -1.26, "In": 0.45, "Sn": 0.62}, "charges_of_unlike_sites_e": {"Pt1": -1.44, "Pt2": -1.09}, "mean_basin_volumes_Å3": {"Sr": 19.2, "Pt": 27.7, "In": 21.2, "Sn": 20.8}}, "ground_state": {"method": "r²SCAN", "program": "our DFT code", "energy_above_hull_meV_per_atom": 0, "magnetic_order": "none"}, "run_times": {"this_property": ["Our DFT code, r²SCAN single point with Bader charges (10 atoms, 384 k-points): 15 s on 16 vCPUs (AMD EPYC)."]}}